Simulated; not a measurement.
{"formula": "TiGa2Al", "space_group": "I-4m2", "property": "electric field gradients and quadrupole couplings", "method": {"name": "r²SCAN", "program": "dft", "known_error": "In our tests on 74 crystals, 83 quadrupole couplings of various elements lay typically 10% from the measured ones, and within 25% four times in five, though small ones can be far off."}, "notes": ["The gradients are for atoms at rest. Vzz is the tensor's principal value of largest size. A coupling is the size of eQVzz/h, for the isotope's tabulated quadrupole moment Q (Stone, IAEA, INDC(NDS)-0833, 2021). A site's number counts its element's sites in the structure's order."], "caution": "Some of these results are doubtful; see the notes after them.", "values": {"sites": {"Ti": {"Vzz_1e21_V_per_m2": -1.83, "asymmetry": 0.0, "isotope": "49Ti", "quadrupole_coupling_size_MHz": 11.0, "highest_NQR_line_MHz": 2.35}, "Ga1": {"Vzz_1e21_V_per_m2": 10.5, "asymmetry": 0.0, "isotope": "69Ga", "quadrupole_coupling_size_MHz": 43.5, "highest_NQR_line_MHz": 21.7}, "Ga2": {"Vzz_1e21_V_per_m2": -0.41, "asymmetry": 0.0, "isotope": "69Ga", "quadrupole_coupling_size_MHz": 1.68, "highest_NQR_line_MHz": 0.841}, "Al": {"Vzz_1e21_V_per_m2": -1.1, "asymmetry": 0.0, "Vzz_axis": "along c", "isotope": "27Al", "quadrupole_coupling_size_MHz": 3.88, "highest_NQR_line_MHz": 1.16}}}, "structure": {"cell": {"a": 3.765, "c": 8.726}, "sites": [["Ti", "2a", 0, 0, 0], ["Ga", "2b", 0, 0, 0.5], ["Ga", "2c", 0, 0.5, 0.25], ["Al", "2d", 0, 0.5, 0.75]], "relaxed_in": "r²SCAN", "starting_structure": "a calculated one from the Open Quantum Materials Database"}, "ground_state": {"method": "r²SCAN", "program": "dft", "energy_above_hull_meV_per_atom": 0, "magnetic_order": "none"}, "notes_on_the_results": {"notes": ["By Löwdin's projections, Al's p orbital along the axis of Vzz holds 0.79 electrons, and the two across it 0.68 each on average. These counts move charge from anions to cations, so they compare only between sites with like neighbours, and to about 0.03 electron. In our tests an imbalance of under 0.2 electron followed the gradient poorly.", "At Ti, Ga1 and Ga2, a coarser mesh of k-points may change the gradient by up to a quarter, or by 0.04 × 10²¹ V/m² where it is small."]}, "run_times": {"this_property": ["r²SCAN single point with electric field gradients (4 atoms, 16,200 k-points): 17 s on 16 vCPUs (AMD EPYC).", "r²SCAN single point with electric field gradients (4 atoms, 6,912 k-points): 42 s on 4 vCPUs (AMD EPYC).", "r²SCAN single point (4 atoms, 3,888 k-points): 27 s on 4 vCPUs (AMD EPYC).", "Together these used 9.1 vCPU-minutes."]}}